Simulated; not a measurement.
{"series": "surface segregation, as the crystal changes (dopant: Be; its sublattice: cation sites; face: (0001)-2×2 with metal adatoms; cover: none)", "what_changes": "the crystal", "about": "These values are gathered from the members' own records, and the series may have further members that aren't given here. A pair of members is compared in the methods that have both. The methods disagree on it if two put it in opposite orders, each by more than any stated margin, and it's otherwise too close to tell if one is within that margin. Signs are counted likewise. A percentage is null where the mean size is within the margin. Agreement between methods doesn't show that they're right.", "quantities": [{"quantity": "the segregation energy from a deep layer to the lowest site in the outermost layer of the atoms that it replaces, with any cover left in place, in eV", "methods_and_checks": ["Plane-wave PAW DFT on slabs in the DFT code, with no zero-point terms. The structures were relaxed with r²SCAN+rVV10, and any other method is a single point on those. This sort of step missed our check against measurements. Against 6 measured segregation enthalpies on Si(001) and Ge(001), r²SCAN+rVV10 was off by 0.29 eV on average (53% of their mean size), and too low in 4. On the same structures the error was 0.30 eV (53%) in HSE06-D3(BJ), 0.26 eV (47%) in rev-vdW-DF2, 0.28 eV (51%) in RPBE. Of 9 differences over 0.3 eV between those cases, r²SCAN+rVV10 had the right sign in 8, and was off by 0.39 eV (72%) on average. The references are all one laboratory's, from growth that may not have reached equilibrium, and no compound was checked. RPBE has no dispersion term, so can put a state that dispersion binds, as it does a large adsorbed molecule, far too high. The methods' agreement is therefore also counted without it. "], "members": [{"member": "GaN", "note": "Its own record lists a doubt. Its deep reference's carrier lies at the surface, so the value depends on that depth.", "r²SCAN+rVV10": 1.68, "HSE06-D3(BJ)": 1.69, "rev-vdW-DF2": 1.92, "RPBE": 1.94}, {"member": "InN", "note": "Its own record lists a doubt. Its deep reference's carrier lies at the surface, so the value depends on that depth. The program warned of one of its states in rev-vdW-DF2 and RPBE.", "r²SCAN+rVV10": 0.95, "HSE06-D3(BJ)": 0.89, "rev-vdW-DF2": 1.24, "RPBE": 1.3}], "agreement": {"margin": 0.03, "all methods but RPBE": {"on_each_member's_sign": {"agree": 2, "disagree": 0}, "on_each_pair's_order": {"agree": 1, "disagree": 0}}, "all methods": {"on_each_member's_sign": {"agree": 2, "disagree": 0}, "on_each_pair's_order": {"agree": 1, "disagree": 0}}, "HSE06-D3(BJ) against r²SCAN+rVV10": {"on_each_member's_sign": {"agree": 2, "disagree": 0}, "on_each_pair's_order": {"agree": 1, "disagree": 0}, "mean_difference": -0.025, "mean_absolute_difference_as_percent_of_the_mean_size": 2.7, "mean_absolute_difference_in_changes_between_members_as_percent_of_their_mean_size": 9.6}, "rev-vdW-DF2 against r²SCAN+rVV10": {"on_each_member's_sign": {"agree": 2, "disagree": 0}, "on_each_pair's_order": {"agree": 1, "disagree": 0}, "mean_difference": 0.265, "mean_absolute_difference_as_percent_of_the_mean_size": 20.2, "mean_absolute_difference_in_changes_between_members_as_percent_of_their_mean_size": 6.8}, "RPBE against r²SCAN+rVV10": {"on_each_member's_sign": {"agree": 2, "disagree": 0}, "on_each_pair's_order": {"agree": 1, "disagree": 0}, "mean_difference": 0.305, "mean_absolute_difference_as_percent_of_the_mean_size": 23.2, "mean_absolute_difference_in_changes_between_members_as_percent_of_their_mean_size": 12.3}}}, {"quantity": "the segregation energy from a deep layer to the lowest site in the second outermost layer of the atoms that it replaces, with any cover left in place, in eV", "methods_and_checks": ["Plane-wave PAW DFT on slabs in the DFT code, with no zero-point terms. The structures were relaxed with r²SCAN+rVV10, and any other method is a single point on those. This sort of step missed our check against measurements. Against 6 measured segregation enthalpies on Si(001) and Ge(001), r²SCAN+rVV10 was off by 0.29 eV on average (53% of their mean size), and too low in 4. On the same structures the error was 0.30 eV (53%) in HSE06-D3(BJ), 0.26 eV (47%) in rev-vdW-DF2, 0.28 eV (51%) in RPBE. Of 9 differences over 0.3 eV between those cases, r²SCAN+rVV10 had the right sign in 8, and was off by 0.39 eV (72%) on average. The references are all one laboratory's, from growth that may not have reached equilibrium, and no compound was checked. RPBE has no dispersion term, so can put a state that dispersion binds, as it does a large adsorbed molecule, far too high. The methods' agreement is therefore also counted without it. "], "members": [{"member": "GaN", "note": "Its own record lists a doubt. Its deep reference's carrier lies at the surface, so the value depends on that depth.", "r²SCAN+rVV10": -0.74, "HSE06-D3(BJ)": -0.74, "rev-vdW-DF2": -0.76, "RPBE": -0.79}, {"member": "InN", "note": "Its own record lists a doubt. Its deep reference's carrier lies at the surface, so the value depends on that depth. The program warned of one of its states in rev-vdW-DF2 and RPBE.", "r²SCAN+rVV10": -1.05, "HSE06-D3(BJ)": -1.11, "rev-vdW-DF2": -1.09, "RPBE": -1.25}], "agreement": {"margin": 0.03, "all methods but RPBE": {"on_each_member's_sign": {"agree": 2, "disagree": 0}, "on_each_pair's_order": {"agree": 1, "disagree": 0}}, "all methods": {"on_each_member's_sign": {"agree": 2, "disagree": 0}, "on_each_pair's_order": {"agree": 1, "disagree": 0}}, "HSE06-D3(BJ) against r²SCAN+rVV10": {"on_each_member's_sign": {"agree": 2, "disagree": 0}, "on_each_pair's_order": {"agree": 1, "disagree": 0}, "mean_difference": -0.03, "mean_absolute_difference_as_percent_of_the_mean_size": 3.4, "mean_absolute_difference_in_changes_between_members_as_percent_of_their_mean_size": 19.4}, "rev-vdW-DF2 against r²SCAN+rVV10": {"on_each_member's_sign": {"agree": 2, "disagree": 0}, "on_each_pair's_order": {"agree": 1, "disagree": 0}, "mean_difference": -0.03, "mean_absolute_difference_as_percent_of_the_mean_size": 3.4, "mean_absolute_difference_in_changes_between_members_as_percent_of_their_mean_size": 6.5}, "RPBE against r²SCAN+rVV10": {"on_each_member's_sign": {"agree": 2, "disagree": 0}, "on_each_pair's_order": {"agree": 1, "disagree": 0}, "mean_difference": -0.125, "mean_absolute_difference_as_percent_of_the_mean_size": 14.0, "mean_absolute_difference_in_changes_between_members_as_percent_of_their_mean_size": 48.4}}}]}